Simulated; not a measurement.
{"formula": "CrGaAl", "space_group": "P4_2/mmc", "property": "magnetic ground state among collinear orders", "method": {"name": "r²SCAN", "program": "dft", "known_error": "On metals of V to Ni other than oxides and halides in our tests, it told rightly whether a magnet has a net moment or is an antiferromagnet in 82 of 96, made strong magnets' net moments 14% too large on average, and gave moments to 13 of 22 that have no magnetic order. Its competing phases and elements may have used any of our builds. Put on one zero, their energies agreed within 0.13 meV per atom in nine of ten, but about one magnetic run in fifty ended in another state."}, "notes": ["The moments are spins alone, and a site's is that within a sphere whose radius is about 0.4 of its atom's shortest bond.", "r²SCAN puts the magnetic metals Cr, Fe and Co too low in energy beside many of their compounds, so one that has been made can seem unstable, most of all where that element is among its competing phases.", "Plain r²SCAN's moments in the antiferromagnetic metals that we tested were about right where the measured ones are large, but 1 to 2 μB too high where those are about 2 μB or less. Plain r²SCAN also gives moments, small or large, to many metals that have no magnetic order.", "r²SCAN's large moments on Cr made several metals' volumes over 5% too large in our tests."], "caution": "Some of these results are doubtful; see the notes after them.", "structure": {"cell": {"a": 4.391, "c": 5.343}, "sites": [["Cr", "2e", 0, 0, 0.25], ["Ga", "2c", 0, 0.5, 0], ["Al", "2d", 0, 0.5, 0.5]], "relaxed_in": "r²SCAN", "starting_structure": "a calculated one from the Alexandria database"}, "values": {"magnetic_order": "antiferromagnetic", "kind_of_order_is_decided_in_this_method": true, "net_moment_μB_per_formula_unit": 0.0, "site_moments_μB": {"Cr": [2.59, -2.59]}, "list_of_orders": [{"order": "the ground state's order (spins opposed in all of the Cr–Cr pairs at 2.67 Å and none at 4.39 Å)", "energy_meV_per_magnetic_atom": -263}, {"order": "spins opposed in half of the Cr–Cr pairs at 2.67 Å and half at 4.39 Å (2.0 μB on Cr)", "energy_meV_per_magnetic_atom": -54}, {"order": "spins opposed in none of the Cr–Cr pairs at 2.67 Å and all at 4.39 Å", "energy_meV_per_magnetic_atom": -14.8}, {"order": "parallel spins", "energy_meV_per_magnetic_atom": 0}]}, "ground_state": {"method": "r²SCAN", "program": "dft", "energy_above_hull_meV_per_atom": 111}, "notes_on_the_results": {"notes": ["By their coarse meshes of k-points, the list's energies can be several meV off.", "Spins are opposed in all of the Cr–Cr pairs at 2.67 Å. The spins form alternating (001) layers, 2.7 Å apart.", "This is the lowest state found from 23 collinear starts. The list's distances and energies, per Cr, are from rougher runs with fewer k-points, on one structure close to the final one. With the two compared states relaxed and with the full k-points, this state lies 199 meV per Cr below parallel spins. The list leaves out further states, from −15.6 up."]}}